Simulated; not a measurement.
{"formula": "SrYb(OH)2Br2", "space_group": "P3m1", "property": "Bader charges", "method": {"name": "r²SCAN, with Bader's analysis of the density", "program": "our DFT code", "known_error": "In our tests on over 100 crystals, our DFT code's and VASP's mean charges of an element differed by 0.01 e in the median, and by about 0.3 e at most, in perchlorates, where our DFT code's match a calculation with all the electrons."}, "notes": ["A Bader charge is not an oxidation state: in a salt it's usually smaller, and in an alloy it also counts how the atoms share the space.", "Our own script averages the atoms' charges, and gives any maximum of the density on a bond between two like atoms of a non-metal or metalloid to those atoms.", "The values leave out spin–orbit coupling.", "The remaining notes are on the crystal's structure and ground state.", "r²SCAN binds trivalent Yb too weakly, by about 0.6 eV for each Yb atom beyond its usual error, and divalent YbCl₂ by 0.4, in our tests against measurement.", "r²SCAN puts ytterbium's filled 4f states too high, so the real gap may be much wider than r²SCAN's.", "With spin–orbit coupling a gap in r²SCAN is usually too narrow, so it needn't be nearer the real one than the gap without."], "values": {"mean_charges_e": {"Sr": 1.61, "Yb": 1.62, "O": -1.37, "H": 0.56, "Br": -0.8}, "mean_basin_volumes_Å3": {"Sr": 18.0, "Yb": 16.9, "O": 18.0, "H": 2.6, "Br": 36.7}}, "structure": {"cell": {"a": 4.064, "c": 10.445}, "sites": [["Sr", "1a", 0, 0, 0], ["Yb", "1b", "1/3", "2/3", 0.4989], ["O", "1c", "2/3", "1/3", 0.4445], ["O", "1c", "2/3", "1/3", 0.9341], ["H", "1c", "2/3", "1/3", 0.3519], ["H", "1c", "2/3", "1/3", 0.8415], ["Br", "1a", 0, 0, 0.6848], ["Br", "1b", "1/3", "2/3", 0.2018]], "relaxed_in": "r²SCAN", "starting_structure": "a calculated one from the Open Quantum Materials Database"}, "ground_state": {"method": "r²SCAN", "program": "our DFT code", "energy_above_hull_meV_per_atom": 69, "magnetic_order": "none"}, "notes_on_the_results": {"notes": ["The remaining notes are on the crystal's structure and ground state.", "Spin–orbit coupling takes the ground state's density of states at the Fermi level from 0.00 to 0.91 per eV per atom."]}, "run_times": {"this_property": ["Our DFT code, r²SCAN single point with Bader charges (8 atoms, 243 k-points): 11 s on 4 vCPUs (Intel Xeon)."]}}